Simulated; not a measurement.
{"formula": "C14H16CuN2O6", "space_group": "P2_1/c", "property": "Bader charges", "method": {"name": "r²SCAN+rVV10, with Bader's analysis of the density", "program": "our DFT code", "known_error": "In our tests on over 100 crystals, our DFT code's and VASP's mean charges of an element differed by 0.01 e in the median, and by about 0.3 e at most, in perchlorates, where our DFT code's match a calculation with all the electrons."}, "notes": ["Sites are numbered by element in the order of the structure's list, and are given only where an element's atoms differ by 0.05 e or more.", "A Bader charge is not an oxidation state: in a salt it's usually smaller, and in an alloy it also counts how the atoms share the space.", "Our own script averages the atoms' charges, and gives any maximum of the density on a bond between two like atoms of a non-metal or metalloid to those atoms.", "The remaining notes are on the crystal's structure and ground state.", "r²SCAN binds monovalent Cu in oxides too weakly against divalent Cu and the metal, by about 0.1 eV for each Cu atom in our test against measurement. So it makes Cu₂O unstable against CuO and Cu, though the real one is stable.", "Without a U, the gap in r²SCAN+rVV10 of a compound with moments on an open d shell can be several times too narrow.", "r²SCAN+rVV10 can choose the wrong magnetic order, or give one to a crystal that really has none."], "caution": "The crystal's structure or ground state is in some doubt; see the notes after the results.", "structure": {"cell": {"a": 9, "b": 8.404, "c": 11.555, "beta": 126.73}, "sites": [["N", "4e", 0.2471, 0.0674, 0.0545], ["H", "4e", 0.0258, 0.1454, 0.2073], ["H", "4e", 0.1046, 0.5134, 0.8021], ["H", "4e", 0.1287, 0.1755, 0.8581], ["H", "4e", 0.158, 0.0288, 0.6367], ["H", "4e", 0.2901, 0.0431, 0.5697], ["H", "4e", 0.279, 0.7057, 0.3404], ["H", "4e", 0.3847, 0.5335, 0.7561], ["H", "4e", 0.4281, 0.2287, 0.4173], ["Cu", "2a", 0, 0, 0], ["C", "4e", 0.1463, 0.6787, 0.0266], ["C", "4e", 0.2535, 0.5356, 0.1242], ["C", "4e", 0.2584, 0.1508, 0.9616], ["C", "4e", 0.403, 0.0333, 0.1853], ["C", "4e", 0.4119, 0.6668, 0.3693], ["C", "4e", 0.4226, 0.5803, 0.2713], ["C", "4e", 0.4267, 0.2031, -0.0038], ["O", "4e", 0.1068, 0.6812, 0.9024], ["O", "4e", 0.1162, 0.0597, 0.2422], ["O", "4e", 0.1023, 0.7165, 0.5795]], "relaxed_in": "r²SCAN+rVV10", "starting_structure": "a measured one from the Crystallography Open Database"}, "values": {"mean_charges_e": {"N": -1.32, "H": 0.22, "Cu": 1.22, "C": 0.39, "O": -1.26}, "charges_of_unlike_sites_e": {"H1": 0.62, "H2": 0.62, "H3": 0.11, "H4": 0.07, "H5": 0.05, "H6": 0.12, "H7": 0.11, "H8": 0.09, "C1": 1.73, "C2": -0.01, "C3": 0.53, "C4": 0.52, "C5": -0.03, "C6": 0.0, "C7": -0.02}, "mean_basin_volumes_Å3": {"N": 12.9, "H": 5.0, "Cu": 9.4, "C": 9.4, "O": 16.3}}, "ground_state": {"method": "r²SCAN+rVV10", "program": "our DFT code", "energy_above_hull_meV_per_atom": 173, "magnetic_order": "antiferromagnetic", "kind_of_order_is_decided_in_this_method": false}, "notes_on_the_results": {"notes": ["The remaining notes are on the crystal's structure and ground state.", "The magnetic order is undecided, since the lowest states are too close to rank with confidence. The spins lie 7.1 Å or more apart and hardly couple, so they would be paramagnetic at all but the lowest temperatures."]}, "run_times": {"this_property": ["Our DFT code, r²SCAN+rVV10 single point with Bader charges (78 atoms, 60 k-points, spin-polarised): 3.3 min on 16 vCPUs (AMD EPYC)."]}}